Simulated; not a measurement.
{"formula": "La2O2S", "space_group": "P-3m1", "property": "band gap", "method": {"name": "HSE06, without phonons or spin–orbit coupling, but for the values that name the coupling", "program": "dft"}, "structure": {"cell": {"a": 4.059, "c": 6.962}, "sites": [["La", "2d", "1/3", "2/3", 0.2807], ["O", "2d", "1/3", "2/3", 0.6277], ["S", "1a", 0, 0, 0]], "relaxed_in": "r²SCAN", "starting_structure": "a measured one from the Crystallography Open Database"}, "values": {"band_gap_eV": 4.11, "gap_type": "indirect", "valence_top_at": "A", "conduction_bottom_at": "K", "least_direct_gap_eV": 4.42, "least_direct_gap_at": "Γ", "band_gap_with_spin_orbit_eV": 4.07}, "ground_state": {"method": "r²SCAN", "program": "dft", "energy_above_hull_meV_per_atom": 0, "band_gap_eV": 3.38, "magnetic_order": "none"}, "notes_on_the_results": {"notes": ["The gap with spin–orbit coupling is HSE06's, less the 0.04 eV that the coupling takes from the gap in r²SCAN on this structure."], "on_the_method": {"known_error": "In our tests on crystals other than halides to which it gave 4 to 6 eV, HSE06 missed 14 measured band gaps by 0.4 eV on average, nearly always too narrow, and 28 edges of absorption by as much, either way."}}, "run_times": {"this_property": ["HSE06 single point with band energies (5 atoms, 75 k-points, bands at 3 k-points): 14 s on 16 vCPUs (AMD EPYC).", "r²SCAN+SOC single point with band energies (5 atoms, 144 k-points, with a search for the band edges): 11 s on 16 vCPUs (AMD EPYC).", "Together these used 6.7 vCPU-minutes.", "Of these, the runs added for a study of the band edges with spin–orbit coupling used 2.9 vCPU-minutes."]}}